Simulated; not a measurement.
{"formula": "AlSnSbO6", "space_group": "P-31c", "property": "point defect", "of": {"defect": "Ga on Sn's site"}, "method": {"name": "HSE06 supercell at one k-point, with the atoms held where r²SCAN left them after a search in PBEsol, and corrected for its size", "program": "VASP 6.6.1, with our DFT code for the band gap and the permittivities, and pydefect 0.10.1 for the correction", "known_error": "Only two deep acceptors' levels were checked, which were 0.06 and 0.13 eV deeper than measured; it binds localised holes less deeply than our study in r²SCAN, by up to 2 eV in the widest gaps."}, "notes": ["Charges from +1 to −1 were calculated, in a supercell of 72 atoms whose images lie 10.0 Å apart. There, at one mean-value k-point, away from Γ, VASP relaxed eight defect structures with PBEsol, and then, with r²SCAN, the best at each charge that the defect held. A relaxation stops, often at its first step in the second functional, once it is predicted to gain under 4 meV more in the first or 8 meV in the second, and that gain is counted. One that runs out of steps may have up to 50 meV left. The size correction (after Kumagai and Oba) uses a static permittivity of 10.7 to 12.3 by axis.", "VASP then ran HSE06 on three of the defect's structures and on the perfect cell, with the atoms held. Those are the states that were stable in r²SCAN or might become so, and the hybrid hasn't tested any other charge. The valence-band top is the perfect cell's highest level, moved by r²SCAN's step from its k-point to the true top, and the gap of 3.6 eV is HSE06's by our DFT code. These values leave out spin–orbit coupling, which hardly changes the ground state's gap.", "Only the nearest neighbours are listed, so longer bonds may be left out.", "The remaining notes are on the crystal's structure and ground state.", "The gap in r²SCAN is typically 20 to 30% too narrow, by our tests."], "caution": "Some of these results are doubtful; see the notes after them.", "values": {"host_band_gap_eV": 3.56, "stable_charges": [0, -1], "further_charges_may_be_stable": true, "transition_levels": [{"charges": "0/-1", "above_valence_band_eV": 0.94, "below_conduction_band_eV": 2.62}]}, "structure": {"cell": {"a": 4.997, "c": 8.867}, "sites": [["Al", "2c", "1/3", "2/3", 0.25], ["Sn", "2b", 0, 0, 0], ["Sb", "2d", "2/3", "1/3", 0.25], ["O", "12i", 0.0113, 0.3521, 0.1323]], "relaxed_in": "r²SCAN", "starting_structure": "a calculated one from the Alexandria database"}, "ground_state": {"method": "r²SCAN", "program": "our DFT code", "energy_above_hull_meV_per_atom": 42, "magnetic_order": "none"}, "notes_on_the_results": {"notes": ["As the Fermi level rises through the gap, the defect's charge goes from 0 to −1. (0/−1) lies 0.94 eV above the valence-band top and 2.62 eV below the conduction-band bottom. No positive state was found to be stable in the gap (but no starting structure put a second hole into the first one's distortion).", "Counting from the valence-band top, the study from r²SCAN's energies, in the same gap, has (0/−1) at 1.35 eV. That study's energy at a charge of 0 isn't plain r²SCAN's, whose self-interaction tends to spread a carrier. The trapped hole's energy is taken from its orbital, as calculated in the same structure without that carrier.", "At a charge of −1, it has 6 O at 2.06 Å, where Sn had 6 O at 2.09 Å. At a charge of 0, with one unpaired electron and 71% of the atoms' spin on one O, it has 6 O at 1.95 to 2.23 Å, where Sn had 6 O at 2.09 Å.", "With self-interaction taken out, the study in r²SCAN traps a hole 1.35 eV from the valence-band top, at a charge of 0. Methods can differ by half an eV or more on such a carrier, even on one structure.", "HSE06 often makes so wide a gap too narrow, by a few tenths of an eV or, in the widest, by over 2 eV, so levels may lie further from one edge or both than is given, and one just inside the true gap may be missed."]}, "run_times": {"this_property": ["Our DFT code, r²SCAN single point (18 atoms, 75 k-points): 11 s on 4 vCPUs (Intel Xeon).", "Our DFT code, HSE06 single point with band energies (18 atoms, 75 k-points, bands at 1 k-point): 76 s on 16 vCPUs (Intel Xeon).", "Our DFT code, r²SCAN single point with band energies (18 atoms, 144 k-points, bands at 4 k-points): 13 s on 4 vCPUs (Intel Xeon).", "Our DFT code, r²SCAN DFPT Γ-point phonons, permittivity and Born charges with their ground state (18 atoms, 75 k-points, further k-points of its own for the field's response): 55 s on 16 vCPUs (Intel Xeon).", "pydefect, finite-size charge corrections, 14 runs: 1 to 2 s each on 4 vCPUs, summing to 27 s.", "Its runs, timed or not, include those on the perfect crystal, and the semilocal search for the defect's structures."]}}